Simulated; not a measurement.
{"formula": "SrAg2Sb2", "space_group": "P4/nmm", "property": "Bader charges", "method": {"name": "r²SCAN+rVV10, with Bader's analysis of the density", "program": "our DFT code", "known_error": "In our tests on over 100 crystals, our DFT code's and VASP's mean charges of an element differed by 0.01 e in the median, and by about 0.3 e at most, in perchlorates, where our DFT code's match a calculation with all the electrons."}, "notes": ["Sites are numbered by element in the order of the structure's list, and are given only where an element's atoms differ by 0.05 e or more.", "A Bader charge is not an oxidation state: in a salt it's usually smaller, and in an alloy it also counts how the atoms share the space.", "Our own script averages the atoms' charges, and gives any maximum of the density on a bond between two like atoms of a non-metal or metalloid to those atoms.", "Electrons between the atoms, as in an electride, count as an atom's unless the density has a maximum there.", "The values leave out spin–orbit coupling."], "values": {"mean_charges_e": {"Sr": 1.45, "Ag": -0.26, "Sb": -0.47}, "charges_of_unlike_sites_e": {"Ag1": -0.16, "Ag2": -0.36, "Sb1": -0.25, "Sb2": -0.69}, "mean_basin_volumes_Å3": {"Sr": 20.9, "Ag": 22.8, "Sb": 31.1}}, "structure": {"origin_choice": 2, "cell": {"a": 4.647, "c": 11.916}, "sites": [["Sr", "2c", 0.25, 0.25, 0.2371], ["Ag", "2a", 0.75, 0.25, 0], ["Ag", "2c", 0.25, 0.25, 0.6399], ["Sb", "2b", 0.75, 0.25, 0.5], ["Sb", "2c", 0.25, 0.25, 0.8638]], "relaxed_in": "r²SCAN+rVV10", "starting_structure": "a calculated one from the Open Quantum Materials Database"}, "ground_state": {"method": "r²SCAN+rVV10", "program": "our DFT code", "energy_above_hull_meV_per_atom": 31, "magnetic_order": "none"}, "notes_on_the_results": {"notes": ["The remaining notes are on the crystal's structure and ground state.", "The crystal's relaxation began in space group P2_1/m with 10 atoms in the primitive cell, and ended within 0.03 Å of the higher symmetry of space group P4/nmm."]}, "run_times": {"this_property": ["Our DFT code, r²SCAN+rVV10 single point with Bader charges (10 atoms, 336 k-points): 19 s on 16 vCPUs (AMD EPYC)."]}}